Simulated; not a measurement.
{"formula": "RbAgPuSe3", "space_group": "Cmcm", "property": "effective masses", "method": {"name": "r²SCAN+rVV10 without spin–orbit coupling or phonons, as the bare bands' conductivity masses, averaged over each edge's carriers at 300 K", "program": "The DFT code and BoltzTraP2 26.3.1", "known_error": "We have no test on magnets or on bands as narrow as its electrons', whose masses depend strongly on the functional, and whose real carriers often hop as small polarons."}, "notes": ["A carrier's mass is the harmonic mean over directions.", "The distance to the next band is the least at one k-point, among the states within 0.1 eV of the edge.", "The moments are held in their order, which a real crystal may have lost at 300 K. Another order, even of nearly the same energy, can halve or double a heavy mass.", "Values are capped at 50 mₑ. A heavier mass is only rough, and the interpolation's noise can make it far too light.", "In reality an actinide's 5f bands are much changed by spin–orbit coupling and by correlation, which are left out, so the figures for any edge that is made of them are only a rough guide.", "The remaining notes are on the crystal's structure and ground state.", "A partly filled 5f shell has several states in r²SCAN, and a calculation can end in one that is up to 0.1 eV per atom above the lowest, with another gap and another ranking of the magnetic orders.", "r²SCAN puts the filled 5f levels of plutonium too high and the empty ones too low, so the real gap may be much wider than r²SCAN's.", "r²SCAN+rVV10 can choose the wrong magnetic order, or give one to a crystal that really has none."], "caution": "Some of these results are doubtful; see the notes after them.", "structure": {"cell": {"a": 4.249, "b": 14.728, "c": 10.815}, "sites": [["Rb", "4c", 0, 0.2536, 0.25], ["Ag", "4c", 0, 0.5429, 0.25], ["Pu", "4a", 0, 0, 0], ["Se", "4c", 0, 0.9357, 0.25], ["Se", "8f", 0, 0.3738, 0.54]], "relaxed_in": "r²SCAN+rVV10", "starting_structure": "a calculated one from the Open Quantum Materials Database"}, "values": {"electron_mass_mₑ": 8.7, "electron_masses_by_direction_mₑ": {"along a": 3.8, "along c": 12, "along b": "over 50"}, "electron_density_of_states_mass_mₑ": 7.2, "effective_density_of_conduction_states_at_300_K_per_cm3": 4.9e+20, "distance_to_the_next_conduction_band_of_its_spin_eV": 0.0, "hole_mass_mₑ": 1.8, "hole_masses_by_direction_mₑ": {"along c": 0.71, "along a": 4.0, "along b": "over 50"}, "hole_density_of_states_mass_mₑ": 2.9, "effective_density_of_valence_states_at_300_K_per_cm3": 1.3e+20, "distance_to_the_next_valence_band_of_its_spin_eV": 0.17}, "ground_state": {"method": "r²SCAN+rVV10", "program": "dft", "energy_above_hull_meV_per_atom": 0, "magnetic_order": "antiferromagnetic"}, "notes_on_the_results": {"notes": ["Electrons: 3.84 mₑ along a, 11.7 along c and over 1500 along b, with a harmonic mean of 8.66. Their density-of-states mass, with all bands and valleys, is 7.24 mₑ. At the edge's own wavevector, the next band of its spin lies 0.06 eV higher. Among the states within 0.1 eV of the edge, that vertical distance falls to zero.", "Holes: 0.71 mₑ along c, 4.05 along a and 980 along b, with a harmonic mean of 1.81. Their density-of-states mass, with all bands and valleys, is 2.95 mₑ. At the edge's own wavevector, the next band of its spin lies 0.26 eV lower. Among the states within 0.1 eV of the edge, that vertical distance falls to about 0.17 eV.", "The gap of these bands, 0.24 eV, is well under HSE06's, 0.95, so their edges may be other states than the real ones, or have other shapes.", "The magnetic cell is twice as large as the crystal's primitive cell. That folds the bands, so the next band can be the same one, brought from another wavevector.", "The remaining notes are on the crystal's structure and ground state.", "The ground state's moments on plutonium are the spins alone, without the orbital moments that spin–orbit coupling brings. The real moments on plutonium, and their order, may be quite different, or they may vanish.", "The ground state's band edges weren't searched for again with spin–orbit coupling, so its gap with that may be too wide."]}, "run_times": {"this_property": ["r²SCAN+rVV10 single point with band energies, 7 runs (24 atoms, 60 k-points, spin-polarised): from 3.0 min (bands at 24 k-points) to 19 min (bands at 160 k-points) on 16 vCPUs, summing to 80 min.", "BoltzTraP2, band interpolation and Boltzmann transport (24 atoms, 24 bands, 392 irreducible k-points): 5 s on 4 vCPUs (Intel Xeon).", "Together these used 21 vCPU-hours."]}}